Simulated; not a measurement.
{"material": "amorphous Si₆₀La₁₈Al₁₂Ti₁₀ oxide", "family": "silicate glasses and oxynitrides", "design": {"base": "Si", "second": "Al", "second_percent": 12, "third": "La", "third_percent": 18, "fourth": "Ti", "fourth_percent": 10, "nitrogen": 0}, "nominal_atomic_percent": {"Al": 4.21, "La": 6.32, "O": 64.91, "Si": 21.05, "Ti": 3.51}, "method": "One cell of this glass, which learned potentials quenched from the melt and DFT then relaxed. One cell's values scatter about the glass's. Springs kept the hot anions from pairing. So fast a quench leaves more disorder than a real glass has, and the composition may really crystallise or unmix. VASP then calculated the cells in r²SCAN+rVV10 at one k-point, without spin. A cell counts as relaxed if no force is over 0.15 eV/Å. A learned potential proposes how the ions follow a strain or a field, and directions in which it slides are pinned. That can leave one cell's modulus a fifth too high. The moduli are Voigt's averages, an upper bound. Neighbours are counted within 1.32 times the cation's usual distance to its three nearest anions, and their means are over the cations. The mean bond length averages each kind of bond's median. The formation energy is from the elements' crystals and molecules, whose runs had their own cutoff and k-meshes, with no correction. The electrons' responses are plain r²SCAN's. The spectrum is of independent electrons on a finer mesh, with the empty bands raised by HSE06's shift. Tauc's line is fitted where α is 30,000 to 200,000 per cm, and no gap is given where it ends well below the cells' lowest transitions. The index is at 633 nm, from ε∞ in a finite field, with that spectrum's dispersion.", "check_against_measurements": {"summary": "Against measurements on dense films and bulk glasses of oxides and oxynitrides, this method's mean error, and its root-mean-square error in a change, were: density 1% low and 5% (45 cases); Young's modulus 18% low and 21% (29 cases); index 1% high and 3% (34 cases); dielectric constant κ 3% low and 37% (76 cases); Tauc gap 13% low and 23% (31 cases, and 1 with no value). Over amorphous materials of all sorts, they were 1% high and 2% for 50 bond lengths, and 1% high and 13% for 53 coordination numbers. No formation energy or thermal conductivity was compared.", "properties": {"density": {"bar": "met", "least_change_taken_as_resolved": "12%"}, "Young's modulus": {"bar": "missed, with an error in a change of 21% (23% among films), against a bar of 11% and 64% for predicting no change", "least_change_taken_as_resolved": "26%"}, "refractive index": {"bar": "missed, with an error in a change of 4.1% among films, against a bar of 3.5% and 19% for predicting no change", "least_change_taken_as_resolved": "7%"}, "dielectric constant κ": {"bar": "missed, with an error in a change of 37% (45% among films), against a bar of 15% and 90% for predicting no change", "least_change_taken_as_resolved": "57%"}, "Tauc gap": {"bar": "missed, with an error in a change of 23%, against a bar of 9% and 39% for predicting no change", "least_change_taken_as_resolved": "26%"}, "mean bond length": {"bar": "missed, with an error in a change of 2.7% among films, against a bar of 2% and 22% for predicting no change", "least_change_taken_as_resolved": "4%"}, "mean coordination number": {"bar": "missed, with an error in a change of 13% (15% among films), against a bar of 10% and 69% for predicting no change", "least_change_taken_as_resolved": "17%"}}}, "atoms_in_the_cell": {"Al": 4, "La": 6, "O": 65, "Si": 21, "Ti": 4}, "density_g_per_cm3": 3.359, "youngs_modulus_gpa": 85.822, "mean_coordination": 4.829, "mean_bond_length_angstrom": 1.946, "formation_energy_ev_per_atom": -3.199, "static_dielectric_constant": 8.723, "refractive_index": 1.707, "tauc_gap_ev": 4.023, "bulk_modulus_gpa": 62.822, "shear_modulus_gpa": 33.727, "electronic_dielectric_constant": 2.849, "hse06_gap_between_levels_at_gamma_ev": 4.317, "failures": [], "structure_from_the_learned_potential": {"cubic_cell_side_angstrom": 11.102, "positions_angstrom": {"Al": [[3.843, 4.309, 1.223], [3.829, 4.977, 7.114], [3.253, 1.49, 6.537], [9.211, 9.893, 10.252]], "La": [[10.814, 1.565, 8.813], [3.837, 7.457, 4.518], [0.673, 3.316, 1.105], [9.827, 0.546, 3.182], [6.306, 2.617, 8.601], [2.945, 1.166, 3.224]], "O": [[1.452, 10.903, 9.617], [8.504, 2.399, 1.19], [4.49, 1.065, 7.649], [0.785, 11.054, 3.998], [8.769, 0.458, 10.604], [3.395, 2.584, 1.19], [2.069, 3.342, 3.473], [6.8, 2.142, 6.136], [2.576, 0.193, 5.659], [6.893, 6.567, 10.71], [10.034, 3.157, 10.342], [5.897, 6.509, 4.115], [7.788, 8.964, 10.302], [7.617, 0.103, 1.882], [6.365, 1.63, 11.024], [6.137, 3.82, 4.334], [10.029, 10.145, 8.709], [9.423, 4.826, 1.067], [7.383, 9.187, 3.305], [7.409, 7.053, 6.949], [9.909, 8.014, 7.137], [9.096, 3.475, 5.578], [0.457, 7.09, 1.485], [8.762, 2.004, 7.723], [5.773, 7.981, 8.809], [10.018, 8.996, 2.796], [2.234, 5.141, 1.018], [8.921, 7.581, 4.747], [5.328, 8.572, 0.238], [1.089, 8.601, 8.384], [3.179, 11.013, 0.912], [5.967, 4.903, 8.738], [5.995, 10.862, 4.867], [5.02, 4.736, 0.078], [5.162, 0.847, 2.176], [2.122, 2.23, 7.669], [0.265, 10.224, 6.487], [4.032, 2.425, 9.78], [1.356, 9.481, 1.861], [5.504, 8.635, 6.161], [1.778, 5.995, 3.488], [4.954, 3.665, 6.806], [3.162, 7.447, 1.885], [2.043, 8.815, 4.991], [0.363, 4.462, 5.112], [2.577, 8.894, 10.618], [4.41, 4.897, 2.738], [7.085, 4.926, 2.267], [9.408, 5.165, 3.638], [6.181, 10.488, 7.703], [4.829, 11.01, 10.011], [3.481, 9.749, 8.182], [4.572, 9.468, 2.744], [8.545, 7.089, 2.131], [4.205, 2.063, 5.087], [4.593, 6.519, 6.899], [2.948, 4.542, 8.534], [2.912, 5.048, 5.561], [10.571, 9.39, 0.237], [0.565, 0.967, 1.166], [8.959, 0.907, 5.182], [7.501, 4.047, 10.454], [7.982, 9.522, 6.179], [1.435, 2.832, 10.04], [10.438, 2.805, 3.275]], "Si": [[8.467, 2.081, 6.13], [5.515, 2.935, 5.484], [8.625, 8.208, 3.287], [5.847, 7.431, 7.285], [6.437, 9.991, 6.161], [10.107, 3.921, 4.398], [6.253, 5.154, 10.284], [2.678, 3.042, 9.037], [5.873, 5.111, 3.366], [1.897, 6.441, 1.925], [1.836, 4.616, 4.436], [4.732, 10.78, 8.433], [2.206, 9.487, 9.155], [7.733, 1.07, 0.604], [8.546, 7.997, 6.259], [8.816, 3.621, 0.149], [1.392, 10.243, 5.269], [11.091, 8.647, 1.605], [10.859, 9.217, 7.659], [6.482, 8.067, 10.281], [8.585, 5.496, 2.309]], "Ti": [[4.513, 1.29, 0.232], [3.81, 8.99, 1.064], [6.088, 10.552, 3.015], [1.403, 10.69, 0.423]]}}, "structure_relaxed_by_dft": {"cubic_cell_side_angstrom": 11.095, "positions_angstrom": {"Al": [[3.835, 4.295, 1.243], [3.825, 4.975, 7.115], [3.254, 1.486, 6.531], [9.211, 9.881, 10.245]], "La": [[10.805, 1.563, 8.804], [3.834, 7.444, 4.521], [0.667, 3.32, 1.092], [9.822, 0.568, 3.163], [6.299, 2.622, 8.589], [2.929, 1.163, 3.225]], "O": [[1.469, 10.898, 9.618], [8.494, 2.409, 1.19], [4.491, 1.068, 7.643], [0.782, 11.056, 3.987], [8.791, 0.455, 10.609], [3.38, 2.573, 1.192], [2.068, 3.34, 3.469], [6.792, 2.134, 6.134], [2.571, 0.193, 5.655], [6.871, 6.566, 10.711], [10.017, 3.139, 10.325], [5.915, 6.511, 4.118], [7.781, 8.963, 10.3], [7.611, 0.105, 1.877], [6.377, 1.629, 10.997], [6.139, 3.811, 4.324], [10.032, 10.131, 8.707], [9.421, 4.837, 1.051], [7.365, 9.18, 3.299], [7.399, 7.037, 6.937], [9.907, 7.996, 7.133], [9.067, 3.462, 5.55], [0.457, 7.09, 1.501], [8.76, 1.99, 7.711], [5.765, 7.983, 8.805], [10.01, 9.01, 2.794], [2.238, 5.139, 1.027], [8.924, 7.582, 4.738], [5.324, 8.588, 0.249], [1.095, 8.587, 8.374], [3.182, 11.003, 0.917], [5.934, 4.911, 8.739], [5.997, 10.869, 4.863], [5.015, 4.717, 0.1], [5.165, 0.85, 2.146], [2.121, 2.216, 7.667], [0.265, 10.211, 6.477], [4.027, 2.414, 9.78], [1.371, 9.477, 1.857], [5.499, 8.637, 6.163], [1.769, 5.985, 3.496], [4.946, 3.663, 6.795], [3.159, 7.451, 1.902], [2.039, 8.81, 4.958], [0.357, 4.441, 5.122], [2.585, 8.88, 10.619], [4.407, 4.905, 2.749], [7.085, 4.924, 2.26], [9.409, 5.178, 3.629], [6.187, 10.491, 7.704], [4.837, 11.003, 10.012], [3.484, 9.743, 8.176], [4.562, 9.485, 2.759], [8.54, 7.096, 2.119], [4.204, 2.05, 5.078], [4.584, 6.516, 6.89], [2.946, 4.536, 8.533], [2.912, 5.029, 5.564], [10.567, 9.385, 0.238], [0.579, 0.974, 1.189], [8.942, 0.884, 5.17], [7.492, 4.051, 10.437], [7.978, 9.511, 6.176], [1.43, 2.818, 10.037], [10.426, 2.819, 3.253]], "Si": [[8.456, 2.063, 6.117], [5.512, 2.928, 5.475], [8.619, 8.211, 3.281], [5.84, 7.424, 7.281], [6.435, 9.992, 6.159], [10.093, 3.923, 4.391], [6.233, 5.15, 10.287], [2.679, 3.033, 9.035], [5.879, 5.111, 3.366], [1.898, 6.44, 1.937], [1.831, 4.607, 4.444], [4.735, 10.776, 8.432], [2.212, 9.469, 9.154], [7.737, 1.073, 0.597], [8.542, 7.983, 6.254], [8.807, 3.629, 0.139], [1.389, 10.236, 5.257], [11.09, 8.65, 1.61], [10.856, 9.201, 7.651], [6.47, 8.07, 10.28], [8.584, 5.502, 2.298]], "Ti": [[4.52, 1.28, 0.247], [3.8, 8.997, 1.081], [6.085, 10.548, 3.016], [1.407, 10.694, 0.427]]}}, "run_times": ["melt and quench on the learned potential PET-MAD-S 1.6 (with VASP's single points, to correct its pressure), 6 runs (97 to 102 atoms): 5,523 to 6,739 s each on 4 vCPUs (AMD EPYC).", "r²SCAN+rVV10 relaxation in VASP, 6 runs (97 to 102 atoms): 638 to 3,144 s each on 16 vCPUs (AMD EPYC).", "r²SCAN response to a field in VASP, 4 runs (97 to 102 atoms): 1,736 to 3,341 s each on 16 vCPUs (AMD EPYC).", "r²SCAN response to a field in VASP (again, by damped steps, as the Born charges had missed their sum rule), 3 runs (97 to 102 atoms): 2,572 to 3,184 s each on 16 vCPUs (AMD EPYC).", "r²SCAN+rVV10 force constants in VASP, 4 runs (97 to 102 atoms): 763 to 1,411 s each on 16 vCPUs (AMD EPYC).", "r²SCAN+rVV10 elastic constants in VASP, 5 runs (97 to 102 atoms): 1,125 to 2,462 s each on 16 vCPUs (AMD EPYC, Intel Xeon).", "HSE06 levels in VASP, 4 runs (97 to 102 atoms): 212 to 270 s each on 16 vCPUs (AMD EPYC, Intel Xeon).", "r²SCAN optical spectrum in VASP, 4 runs (97 to 102 atoms): 790 to 1,315 s each on 16 vCPUs (AMD EPYC, Intel Xeon).", "r²SCAN+rVV10 elastic constants in VASP, with no result: 1,705 s on 16 vCPUs (AMD EPYC)."]}